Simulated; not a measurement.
{"formula": "Ni2RhCu5", "space_group": "C2/m", "property": "plasma frequency and Fermi velocity", "method": {"name": "r²SCAN", "program": "The DFT code and BoltzTraP2 26.3.1", "known_error": "In our tests on 28 metals, its plasma frequencies missed the measured ones by 13% in the median and were mostly too high, most of all in the magnets Fe and FeSn, at 1.7 and 2.6 times the measured."}, "notes": ["BoltzTraP2 interpolated the bands from 14601 irreducible k-points. The sums over the Fermi surface are at 300 K, without spin–orbit coupling. The plasma frequency is Drude's, unscreened. All electrons are taken to have one mean free path λ, which isn't calculated. Correlations that make electrons heavier are left out.", "These are the figures of the magnetic order that is given, and can change much with that order."], "caution": "The crystal's structure or ground state is in some doubt; see the notes after the results.", "structure": {"cell": {"a": 8.062, "b": 3.579, "c": 7.137, "beta": 116.27}, "sites": [["Ni", "4i", 0.4998, 0, 0.7485], ["Rh", "2a", 0, 0, 0], ["Cu", "2c", 0, 0, 0.5], ["Cu", "4i", 0.2462, 0, 0.8686], ["Cu", "4i", 0.2539, 0, 0.3806]], "relaxed_in": "r²SCAN", "starting_structure": "a calculated one from the Alexandria database"}, "values": {"plasma_frequency_eV": 3.13, "rms_fermi_velocity_1e5_m_per_s": 2.13, "resistivity_times_mean_free_path_1e-16_ohm_m2": 13.2, "lowest_plasma_frequency_eV": 2.67, "highest_plasma_frequency_eV": 3.53, "resistivity_times_mean_free_path_along_best_axis_1e-16_ohm_m2": 10.1, "resistivity_times_mean_free_path_along_worst_axis_1e-16_ohm_m2": 18.4}, "ground_state": {"method": "r²SCAN", "program": "dft", "energy_above_hull_meV_per_atom": 66, "magnetic_order": "antiferromagnetic", "kind_of_order_is_decided_in_this_method": false}, "notes_on_the_results": {"notes": ["The plasma frequency is 3.53 eV along b, 3.13 at 5° from [10−1] and 2.67 at 13° from [101], with a root mean square of 3.13. On their own k-mesh, these sums have 0.95 states per eV and atom at the Fermi level.", "The resistivity times λ is 10.1 × 10⁻¹⁶ Ω m² along b, 13.6 at 9° from [10−1] and 18.4 at 16° from [101], with a harmonic mean of 13.2.", "The remaining notes are on the crystal's structure and ground state.", "The magnetic order is undecided, since the lowest states are too close to rank with confidence. DFT often gives a metal weak moments that the real one lacks, so this one's may not be real.", "The ground state leaves out spin–orbit coupling, which is strong on Rh, and can change or remove the moments, and with them the order and any gap."]}, "run_times": {"this_property": ["r²SCAN single point with band energies, 107 runs (16 atoms, 480 k-points, spin-polarised): from 50 s to 2.7 min (both of those: bands at 266 k-points) on 16 vCPUs, summing to 2.7 h.", "BoltzTraP2, band interpolation and Boltzmann transport, 4 runs (16 atoms, 26 bands): from 8 s (112 irreducible k-points) to 36 s (2,350 irreducible k-points) on 4 vCPUs (AMD EPYC), summing to 63 s.", "BoltzTraP2, band interpolation and Boltzmann transport, 2 runs (16 atoms, 26 bands): 1.9 min (6,918 irreducible k-points) and 9.4 min (14,601 irreducible k-points) on 32 vCPUs.", "Together these used 50 vCPU-hours."]}}